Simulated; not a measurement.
{"formula": "La2WO6", "space_group": "P2_12_12_1", "property": "point defect", "of": {"defect": "N on O's site", "site": ["O", "4a", 0.0011, 0.2928, 0.8162]}, "method": {"name": "HSE06 supercell at one k-point, with the atoms held where r²SCAN left them after a search in PBEsol, and corrected for its size", "program": "VASP 6.6.1, with our DFT code for the band gap and the permittivities, and pydefect 0.10.1 for the correction"}, "notes": ["Only the nearest neighbours are listed, so longer bonds may be left out.", "In such a compound of W, HSE06's gap may be too wide as well as too narrow, and the levels' depths err with it.", "The remaining notes are on the crystal's structure and ground state.", "In a wide-gap oxide of Ti, V, Nb, Ta, Mo or W, the gap in r²SCAN is typically 0 to 15% below the measured edge of absorption, by our tests."], "caution": "Some of these results are doubtful; see the notes after them.", "structure": {"cell": {"a": 7.517, "b": 10.39, "c": 12.809}, "sites": [["La", "4a", 0.02, 0.2229, 0.4131], ["La", "4a", 0.0676, 0.0844, 0.9154], ["La", "4a", 0.2367, 0.0476, 0.1739], ["La", "4a", 0.2387, 0.5544, 0.3657], ["W", "4a", 0.0353, 0.3778, 0.1308], ["W", "4a", 0.051, 0.7287, 0.819], ["O", "4a", 0.0011, 0.2928, 0.8162], ["O", "4a", 0.0227, 0.5576, 0.7701], ["O", "4a", 0.0256, 0.2033, 0.081], ["O", "4a", 0.0286, 0.9433, 0.0704], ["O", "4a", 0.0496, 0.5451, 0.2069], ["O", "4a", 0.0986, 0.9474, 0.4814], ["O", "4a", 0.1514, 0.2485, 0.6107], ["O", "4a", 0.1746, 0.6571, 0.9351], ["O", "4a", 0.1747, 0.3042, 0.2485], ["O", "4a", 0.1768, 0.8821, 0.8505], ["O", "4a", 0.1788, 0.8518, 0.2943], ["O", "4a", 0.2509, 0.5897, 0.5556]], "relaxed_in": "r²SCAN", "starting_structure": "a calculated one from the Materials Project"}, "values": {"host_band_gap_eV": 4.75, "stable_charges": null, "transition_levels": [{"charges": "+3/+2", "above_valence_band_eV": 1.83, "below_conduction_band_eV": 2.91}, {"charges": "+2/-1", "above_valence_band_eV": null, "below_conduction_band_eV": null}]}, "ground_state": {"method": "r²SCAN", "program": "our DFT code", "energy_above_hull_meV_per_atom": 7, "magnetic_order": "none"}, "notes_on_the_results": {"notes": ["Charges from +3 to −1 were calculated, in a supercell of 144 atoms whose images lie 12.8 Å apart. There, at one mean-value k-point, away from Γ, VASP relaxed 19 defect structures with PBEsol, and then, with r²SCAN, the best at each charge that the defect held. A relaxation stops, often at its first step in the second functional, once it is predicted to gain under 4 meV more in the first or 8 meV in the second, and that gain is counted. One that runs out of steps may have up to 50 meV left. The size correction (after Kumagai and Oba) uses a static permittivity of 28 to 48 by axis. Of three sites it is on the one that is lowest at a charge of −1, by 0.10 and 1.34 eV in PBEsol. Its other charges were started only there, and on another site its levels may differ. Of the twelve sites that O has, only three were calculated.", "VASP then ran HSE06 on five of the defect's structures and on the perfect cell, with the atoms held. Those are the states that were stable in r²SCAN or might become so, and the hybrid hasn't tested any other charge. The valence-band top is the perfect cell's highest level, moved by r²SCAN's step from its k-point to the true top, and the gap of 4.7 eV is HSE06's by our DFT code. These values leave out spin–orbit coupling, which narrows the ground state's gap by 0.09 eV.", "The study in r²SCAN has these doubts. The closed shell at a charge of +1 came out unstable beside a stable open one, from whose structure it wasn't started. So a lower form or spin of it may have been missed, and its energy and levels aren't settled. The hybrid ran only on its structures, so a level beside a charge of +1 isn't settled here either.", "As the Fermi level rises through the gap, the defect's charge seems to go from +3 to +2, then −1. (+3/+2) lies 1.83 eV above the valence-band top and 2.91 eV below the conduction-band bottom. (+2/−1) isn't settled, and came out 1.92 eV above the valence-band top and 2.83 eV below the conduction-band bottom. It takes more than one electron at once (negative U), and there the charge +1 lies 0.12 eV higher and 0 lies 0.59 eV higher.", "Counting from the valence-band top, the study from r²SCAN's energies, in the same gap, has (+3/+2) at 1.63 eV; (+2/−1) at 1.84 eV. Not all of that study's levels are settled.", "At a charge of −1, it has 1 W at 1.83 Å and 3 La at 2.52 to 2.59 Å, where O had 1 W at 1.90 Å and 3 La at 2.56 to 2.60 Å. At a charge of +2, with one unpaired electron and 83% of the atoms' spin on one N and one O, it has 1 O at 1.35 Å and 2 La at 2.63 to 2.69 Å, where O had 1 W at 1.90 Å and 3 La at 2.56 to 2.60 Å (of which 1 La is now 3.75 Å away and 1 W is now 2.20 Å away), and lies 1.2 Å off the site. At a charge of +3, it has 2 O at 1.41 to 1.46 Å and 1 La at 2.76 Å, where O had 1 W at 1.90 Å and 3 La at 2.56 to 2.60 Å (of which 2 La are now 3.19 to 4.11 Å away and 1 W is now 2.17 Å away), and lies 1.6 Å off the site.", "At a charge of −1, HSE06 leaves a force of 0.7 eV/Å, net of any in the perfect cell, on an atom, so that state might gain up to some tenths of an eV by relaxing.", "The remaining notes are on the crystal's structure and ground state.", "The crystal lies 7 meV per atom above another structure of this formula, one from the Materials Project in space group P2_12_12_1 too but with its atoms arranged differently."], "on_the_method": {"known_error": "Only two deep acceptors' levels were checked, which were 0.06 and 0.13 eV deeper than measured."}}, "run_times": {"this_property": ["Our DFT code, r²SCAN single point (72 atoms, 12 k-points): 78 s on 4 vCPUs (Intel Xeon Platinum 8259CL).", "Our DFT code, HSE06 single point with band energies (72 atoms, 4 k-points, bands at 5 k-points): 13 min on 32 vCPUs (AMD EPYC).", "Our DFT code, r²SCAN single point with band energies (72 atoms, 24 k-points, bands at 4 k-points): 2.6 min on 4 vCPUs (Intel Xeon 6975P-C).", "Our DFT code, r²SCAN DFPT Γ-point phonons, permittivity and Born charges with their ground state (72 atoms, 12 k-points, further k-points of its own for the field's response): 10 min on 16 vCPUs (AMD EPYC).", "pydefect, finite-size charge corrections, 24 runs: 2 to 3 s each on 4 vCPUs, summing to 56 s.", "Its runs, timed or not, include those on the perfect crystal, and the semilocal search for the defect's structures."]}}